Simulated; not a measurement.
{"formula": "SnVCl6", "space_group": "P-31c", "property": "altermagnetism and spin splitting", "method": {"name": "r²SCAN+U+rVV10 (U = 1 eV on V)", "program": "dft", "known_error": "Its classing of a given order agreed with a second analysis for all 137 antiferromagnets in our tests, so it is as sure as the calculated order and structure."}, "notes": ["These values belong to the calculated collinear order, which may well not be the real one, and another order would have others.", "The values leave out spin–orbit coupling.", "The remaining notes are on the crystal's structure and ground state.", "In our tests on five chlorides and bromides, the gap in r²SCAN with a U was up to 1.5 eV too narrow.", "r²SCAN+U+rVV10 can choose the wrong magnetic order, or give one to a crystal that really has none."], "caution": "The crystal's structure or ground state is in some doubt; see the notes after the results.", "values": {"is_altermagnet": false, "largest_spin_moment_within_a_sphere_μB": 2.39}, "structure": {"cell": {"a": 6.274, "c": 11.708}, "sites": [["Sn", "2a", 0, 0, 0.25], ["V", "2c", "1/3", "2/3", 0.25], ["Cl", "12i", 0.0177, 0.3333, 0.1312]], "relaxed_in": "r²SCAN+U+rVV10 (U = 1 eV on V)", "starting_structure": "a guess, made by putting other elements into another crystal's structure, and relaxing or resizing it with learned potentials"}, "ground_state": {"method": "r²SCAN+U+rVV10", "program": "dft", "energy_above_hull_meV_per_atom": 0, "magnetic_order": "antiferromagnetic"}, "notes_on_the_results": {"notes": ["In the calculated order, spins are opposed in 2/3 of the V–V pairs at 6.27 Å and in 1/3 at 6.88 Å. The real crystal's pattern can be another.", "It isn't an altermagnet, since a translation takes one spin's atoms to the other's, which makes the two spins' bands the same at every k-point. None of the orders that were searched is one.", "The remaining notes are on the crystal's structure and ground state.", "A non-collinear magnetic order, of which none was calculated, is likely to be lower."]}}